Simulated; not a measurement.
{"formula": "BaNi2Ge2", "space_group": "Pnma", "property": "dilute substitutional solute", "of": {"solute": "Si"}, "method": {"name": "r²SCAN supercell, relaxed in a fixed cell and corrected for its strain", "program": "dft", "known_error": "In pure non-magnetic metals, plain r²SCAN missed 22 measured heats of solution by 0.13 eV on average and up to 0.5, 32 changes of volume by 0.6 Å³ and up to 3.8, with transition metals' the worst, and 18 bindings with a vacancy by 0.07 eV and up to 0.2, and all three heats at saturation were 0.3 to 0.7 eV too high; no compound was checked."}, "notes": ["One atom of Si took the place of one of Ge or Ni or Ba in a supercell of 60 atoms that repeats every 9.3 Å, and the atoms were relaxed in the fixed cell. Each of three unlike sites was calculated."], "caution": "Some of these results are doubtful; see the notes after them.", "structure": {"cell": {"a": 8.301, "b": 11.578, "c": 4.265}, "sites": [["Ba", "4c", 0.1407, 0.25, 0.2429], ["Ni", "8d", 0.1451, 0.5018, 0.8468], ["Ge", "8d", 0.0988, 0.5774, 0.3376]], "relaxed_in": "r²SCAN", "starting_structure": "a calculated one from the Open Quantum Materials Database"}, "values": {"replaces": "Ge", "heat_of_solution_from_its_element_eV": -1.13, "chemical_potential_of_the_replaced_atom_for_that_heat_from_its_element_eV": -0.98, "heat_of_solution_at_saturation_eV": 0.25, "change_of_volume_Å3_per_solute_atom": -1.1}, "ground_state": {"method": "r²SCAN", "program": "dft", "energy_above_hull_meV_per_atom": 0, "magnetic_order": "none"}, "notes_on_the_results": {"notes": ["Its heat of solution on Ge is −1.13 eV, counted from Si (space group Fd-3m), so dissolving it gives off heat. That is for the growth of the host that favours the solute most, with a chemical potential, counted from the element at 0 K, of −0.98 eV for Ge, in equilibrium with elemental Ni and solid BaNiGe. The heat would be 0.76 eV on Ni and 1.81 eV on Ba, in the growth that favours each. So those differences needn't be site preferences. The Si prefers the site of Ge to that of Ni by 2.25 eV where the host is grown poorest in Ge, and the site of Ge to that of Ni by 1.07 eV where it is poorest in Ni or Ba. At saturation the heat on Ge is 0.25 eV, with chemical potentials, counted from the elements at 0 K, of −0.89 eV for Si and −0.49 eV for Ge, in equilibrium with solid Ni₂Si from the Materials Project and solid BaGe from the Materials Project. The higher the heat at saturation, the less dissolves.", "With the Si on Ge, relaxing moves the nearest atoms: 4 Ni by 0.03 Å inwards. The Si ends 0.15 Å off the site, and as nearest neighbours has 4 Ni at 2.23 to 2.28 Å. By the cell's stress and the host's bulk modulus, each atom of Si would shrink the crystal by 1.1 Å³, or 5% of a mean atom's volume. This state has no moments, and no run started with one on the solute.", "On Ni the Si would change the volume by +3.0 Å³, and has 4 Ge at 2.41 to 2.52 Å and 3 Ni at 2.45 to 3.16 Å. On Ba it would change the volume by −3.7 Å³, ends 1.43 Å off the site, and has 4 Ni at 2.33 to 2.71 Å and 2 Ge at 2.47 to 2.67 Å.", "No site between the atoms was calculated. Each cell was relaxed again after the Si had been pushed 0.3 Å off its place, so that no symmetry could hold it. That lowered the cell's energy by 0.81 eV for the lone Si on Ba, and the results above are for that form. A lower form may still have been missed. Zero-point motion and the entropy of vibrations are left out."]}, "run_times": {"this_property": ["Choice of a supercell: 3 s on 16 vCPUs (AMD EPYC).", "r²SCAN single point, 11 runs: from 1.7 min (60 atoms, 16 k-points, spin-polarised) to 6.0 min (60 atoms, 120 k-points) on 16 vCPUs (AMD EPYC), summing to 32 min.", "r²SCAN relaxation in a fixed cell, 10 runs (60 atoms, 16 k-points): from 46 s to 3.4 min (both of those: 4 steps) on 16 vCPUs, summing to 18 min.", "Together these used 13 vCPU-hours.", "Its runs, timed or not, include those on the perfect crystal, but not any shared ones behind its elements' energies and its competing phases."]}}